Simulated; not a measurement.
{"material": "KTa₀.₅Sb₀.₅O₃/LaGaO₃ on LaGaO₃(001)", "family": "junctions of perovskite oxides", "design": {"substrate": "LaGaO3", "face": "001", "first": "KTa0.5Sb0.5O3", "second": "LaGaO3"}, "junction": "KTa₀.₅Sb₀.₅O₃/LaGaO₃ on LaGaO₃(001)", "structure": "perovskite", "substrate": "LaGaO₃", "face": "(001)", "method": {"program": "dft", "version": "0.2.0 for most permittivities and relaxations of superlattices", "settings": "PAW at 520 eV. Each layer is relaxed in r²SCAN as a strained bulk crystal. Its band edges are those of a dielectric-dependent hybrid, which is PBE0 with its share of exact exchange set once to the inverse of the layer's electronic permittivity in r²SCAN. r²SCAN adds the shifts from a finer k-mesh and from spin–orbit coupling. The potentials at the atoms of an r²SCAN superlattice line up the two layers, whose middles are held while the interfaces relax, and the barriers are the mean of its two interfaces'."}, "check_against_measurements": {"summary": "The barrier for holes was compared with five measured junctions (Schafranek et al., 2011; Treske et al., 2015; Baniecki et al., 2017; Kim et al., 2019; Hoffmann et al., 2026), which are too few for a verdict. Two of the five are photoemission values that their authors think 0.3 and 0.4 eV too small, and two more junctions were left out since laboratories disagree. Its mean error was 0.58 eV in a value, more than the measured values' mean size of 0.34 eV, and 0.43 eV in a change between two junctions, which beats predicting no change (0.73 eV) only through one of the five. Two barriers calculated as 1.1 eV were measured as 0.16 and 0.30 eV, and one calculated as −0.54 eV as 0.15 eV. HSE06, which hadn't been chosen beforehand, did better on the same five, with 0.37 eV in a value and 0.16 eV in a change. The barrier for electrons did worse than predicting no change, with a mean error of 1.2 eV on six junctions, whose values were derived from valence offsets and gaps, or from tunnelling fits that their authors call underestimates (Kim et al., 2017 and 2019; Cho et al., 2021). Alloys and the gaps are unchecked.", "properties": {"barrier for holes": {"bar": "missed, with too few cases, an error in a change of 0.43 eV, against a bar of 0.35 and 0.73 for predicting no change, and an error in a value of 0.58 eV, against a bar of 0.17", "least_change_taken_as_resolved": "0.75 eV"}}, "failed": {"barrier for electrons": "an error in a change of 0.83 eV, against a bar of 0.13 and 0.27 for predicting no change"}}, "warnings": "An alloy is one small ordered cell, the interfaces are undoped, and the atoms don't vibrate. Whether a layer could be grown, or would relax its strain, separate or take another structure, is untested. Each bulk layer keeps a centre of inversion, so a ferroelectric is calculated unpolarised. The superlattice's free planes can polarise. In five junctions with a titanate, barring their moves in the plane changed the r²SCAN line-up by up to 0.05 eV. Relaxed in the DFT code's r²SCAN, eleven alloys' lattice constants lay from 0.1% below to 0.8% above the interpolated ones, so an alloy's strains can be out by that much. Two B cations in equal amounts are in rock-salt order, whose gap may be far from a random alloy's. The layers share an AO plane at one interface and a BO₂ plane at the other, and the barriers are the mean of the two. Those planes leave no charge even where the cations' valences differ, so any electron gas is left out.", "definitions": "The barrier for electrons is the second layer's conduction edge less the first's, and that for holes is the first's valence edge less the second's. Of the four methods, the last is the result, and the only one that the check against measurements speaks of. The substrate only sets the lattice in the plane. Strain is positive under tension, against a lattice that in an alloy is interpolated linearly between calculated ones.", "barriers_from_the_first_layer_into_the_second_eV": {"r²SCAN": {"electrons": 0.876, "holes": -0.245}, "HSE06": {"electrons": 0.848, "holes": -0.279}, "dielectric-dependent hybrid": {"electrons": 0.712, "holes": -0.447}, "that hybrid with spin–orbit coupling": {"electrons": 0.727, "holes": -0.447}}, "calculated_alignment": "staggered (type II)", "layers": [{"material": "KTa₀.₅Sb₀.₅O₃", "is_an_ordered_model_of_an_alloy": true, "strains_along_the_cell_vectors_in_the_plane_percent": [-2.06, -2.06], "principal_strains_in_the_plane_percent": [-2.06, -2.06], "strain_along_the_growth_percent": 0.7, "mean_bonds_A": {"Ta–O": 1.967, "Sb–O": 1.964}, "mean_B_O_B_angles_degrees": {"in the plane": 179.9, "across the plane": 180.0}, "electronic_permittivity_r2scan": 4.11, "share_of_exact_exchange": 0.243, "orbitals_of_the_edges_r2scan": {"valence": {"O 2p": 0.999}, "conduction": {"O 2s": 0.215, "O 2p": 0.131, "Ta 6s": 0.01, "Ta 5d": 0.263, "Sb 5s": 0.379}}, "gap_eV": {"r²SCAN": 3.771, "HSE06": 4.866, "dielectric-dependent hybrid": 5.557, "that hybrid with spin–orbit coupling": 5.542}, "structure_before_relaxing_A": {"symbols": ["O", "O", "O", "O", "O", "O", "O", "O", "O", "O", "O", "O", "Ta", "Sb", "Sb", "Ta", "K", "K", "K", "K"], "cell": [[5.509, 0.0, 0.0], [0.0, 5.509, 0.0], [0.0, 0.0, 8.054071]], "positions": [[1.239525, 1.514975, -0.201376], [3.994025, 1.239525, 0.201376], [1.514975, 4.269475, -0.201376], [4.269475, 3.994025, 0.201376], [0.275417, 0.0, 2.013518], [2.479083, 2.7545, 2.013518], [1.239525, 1.514975, 4.228411], [3.994025, 1.239525, 3.82566], [1.514975, 4.269475, 4.228411], [4.269475, 3.994025, 3.82566], [-0.275417, 0.0, 6.040553], [3.029917, 2.7545, 6.040553], [0.0, 0.0, 0.0], [2.7545, 2.7545, 0.0], [0.0, 0.0, 4.027035], [2.7545, 2.7545, 4.027035], [2.7545, 0.0, 2.013518], [0.0, 2.7545, 2.013518], [2.7545, 0.0, 6.040553], [0.0, 2.7545, 6.040553]]}, "structure_after_relaxing_A": {"symbols": ["O", "O", "O", "O", "O", "O", "O", "O", "O", "O", "O", "O", "Ta", "Sb", "Sb", "Ta", "K", "K", "K", "K"], "cell": [[5.509, 0.0, 0.0], [0.0, 5.509, 0.0], [-0.003031, 0.0, 8.009331]], "positions": [[1.375489, 1.380598, 8.009419], [4.128326, 1.378494, -8.6e-05], [1.377642, 4.130506, 8.009417], [4.13048, 4.128402, -8.8e-05], [-0.000744, -0.000361, 2.000293], [2.753728, 2.754139, 2.004373], [1.372311, 1.376006, 4.00458], [4.131505, 1.373902, 4.004753], [1.374464, 4.135098, 4.004578], [4.133658, 4.132994, 4.004752], [5.506712, 0.000361, 6.009039], [2.752241, 2.754861, 6.004958], [0.0, -0.0, 0.0], [2.7545, 2.7545, 0.0], [-0.001516, -0.0, 4.004666], [2.752984, 2.7545, 4.004666], [2.753689, 0.000154, 2.002389], [-0.000705, 2.754654, 2.002276], [2.75228, -0.000154, 6.006942], [-0.002327, 2.754346, 6.007055]]}}, {"material": "LaGaO₃", "is_an_ordered_model_of_an_alloy": false, "strains_along_the_cell_vectors_in_the_plane_percent": [0.0, 0.0], "principal_strains_in_the_plane_percent": [0.0, 0.0], "strain_along_the_growth_percent": -0.03, "mean_bonds_A": {"Ga–O": 1.98}, "mean_B_O_B_angles_degrees": {"in the plane": 159.9, "across the plane": 157.8}, "electronic_permittivity_r2scan": 4.63, "share_of_exact_exchange": 0.216, "orbitals_of_the_edges_r2scan": {"valence": {"O 2p": 0.931, "La 5p": 0.015, "La 5d": 0.041, "La 4f": 0.008}, "conduction": {"O 2s": 0.252, "O 2p": 0.09, "Ga 4s": 0.513, "La 5s": 0.013, "La 6s": 0.073, "La 5d": 0.049, "La 4f": 0.009}}, "gap_eV": {"r²SCAN": 4.402, "HSE06": 5.435, "dielectric-dependent hybrid": 5.822, "that hybrid with spin–orbit coupling": 5.822}, "structure_before_relaxing_A": {"symbols": ["O", "O", "O", "O", "O", "O", "O", "O", "O", "O", "O", "O", "Ga", "Ga", "Ga", "Ga", "La", "La", "La", "La"], "cell": [[5.509, 0.0, 0.0], [0.0, 5.509, 0.0], [0.0, 0.0, 7.79]], "positions": [[1.239525, 1.514975, -0.194773], [3.994025, 1.239525, 0.194773], [1.514975, 4.269475, -0.194773], [4.269475, 3.994025, 0.194773], [0.275418, 0.0, 1.9475], [2.479082, 2.7545, 1.9475], [1.239525, 1.514975, 4.089773], [3.994025, 1.239525, 3.700227], [1.514975, 4.269475, 4.089773], [4.269475, 3.994025, 3.700227], [-0.275418, 0.0, 5.8425], [3.029918, 2.7545, 5.8425], [0.0, 0.0, 0.0], [2.7545, 2.7545, 0.0], [0.0, 0.0, 3.895], [2.7545, 2.7545, 3.895], [2.7545, 0.0, 1.9475], [0.0, 2.7545, 1.9475], [2.7545, 0.0, 5.8425], [0.0, 2.7545, 5.8425]]}, "structure_after_relaxing_A": {"symbols": ["O", "O", "O", "O", "O", "O", "O", "O", "O", "O", "O", "O", "Ga", "Ga", "Ga", "Ga", "La", "La", "La", "La"], "cell": [[5.509, 0.0, 0.0], [0.0, 5.509, 0.0], [0.0, 0.0, 7.788001]], "positions": [[1.243878, 1.513764, 7.500747], [3.998378, 1.240736, 0.287254], [1.510622, 4.268264, 7.500747], [4.265122, 3.995236, 0.287254], [0.379071, 0.049131, 1.947], [2.375429, 2.803631, 1.947], [1.243878, 1.513764, 4.181254], [3.998378, 1.240736, 3.606747], [1.510622, 4.268264, 4.181254], [4.265122, 3.995236, 3.606747], [5.129929, -0.049131, 5.841001], [3.133571, 2.705369, 5.841001], [0.0, 0.0, 0.0], [2.7545, 2.7545, 0.0], [0.0, 0.0, 3.894], [2.7545, 2.7545, 3.894], [2.785178, -0.117727, 1.947], [-0.030678, 2.636773, 1.947], [2.723822, 0.117727, 5.841001], [0.030678, 2.872227, 5.841001]]}}], "superlattice": {"thicknesses_A": {"KTa₀.₅Sb₀.₅O₃": 22.0, "LaGaO₃": 25.3}, "atoms_held": [1, 3, 6, 8, 11, 14, 17, 20, 23, 26, 29, 31, 34, 36, 39, 42, 45, 48, 51, 53, 56, 59, 63, 66, 70, 73, 76, 79, 82, 85, 89, 92, 95, 98, 102, 105, 108, 111, 115, 118], "structure_before_relaxing_A": {"symbols": ["O", "O", "O", "O", "O", "O", "O", "O", "O", "O", "O", "O", "O", "O", "O", "O", "O", "O", "O", "O", "O", "O", "O", "O", "O", "O", "O", "O", "O", "O", "O", "O", "O", "Ta", "Ta", "Ta", "Sb", "Sb", "Sb", "Sb", "Sb", "Ta", "Ta", "Ta", "K", "K", "K", "K", "K", "K", "K", "K", "K", "K", "K", "O", "O", "O", "O", "O", "O", "O", "O", "O", "O", "O", "O", "O", "O", "O", "O", "O", "O", "O", "O", "O", "O", "O", "O", "O", "O", "O", "O", "O", "O", "O", "O", "O", "O", "O", "O", "O", "O", "O", "Ga", "Ga", "Ga", "Ga", "Ga", "Ga", "Ga", "Ga", "Ga", "Ga", "Ga", "Ga", "Ga", "La", "La", "La", "La", "La", "La", "La", "La", "La", "La", "La", "La", "La"], "cell": [[5.509, 0.0, 0.0], [0.0, 5.509, 0.0], [-0.008335, 0.0, 47.336664]], "positions": [[1.37852, 1.380598, 8.8e-05], [1.375489, 1.380598, 8.009419], [1.372458, 1.380598, 16.01875], [4.125295, 1.378494, 8.009245], [4.122264, 1.378494, 16.018576], [1.380673, 4.130506, 8.6e-05], [1.377642, 4.130506, 8.009417], [1.374611, 4.130506, 16.018748], [4.127449, 4.128402, 8.009243], [4.124418, 4.128402, 16.018574], [5.508256, 5.508639, 2.000293], [5.505225, 5.508639, 10.009624], [5.502194, 5.508639, 18.018955], [2.753728, 2.754139, 2.004373], [2.750697, 2.754139, 10.013704], [2.747666, 2.754139, 18.023035], [1.372311, 1.376006, 4.00458], [1.36928, 1.376006, 12.013911], [1.366249, 1.376006, 20.023242], [4.131505, 1.373902, 4.004753], [4.128474, 1.373902, 12.014084], [4.125443, 1.373902, 20.023415], [1.374464, 4.135098, 4.004578], [1.371433, 4.135098, 12.013909], [1.368402, 4.135098, 20.02324], [4.133658, 4.132994, 4.004752], [4.130627, 4.132994, 12.014083], [4.127596, 4.132994, 20.023414], [5.506712, 0.000361, 6.009039], [5.503681, 0.000361, 14.01837], [2.752241, 2.754861, 6.004958], [2.74921, 2.754861, 14.014289], [2.746179, 2.754861, 22.02362], [0.0, 0.0, -0.0], [5.505969, 0.0, 8.009331], [5.502938, 0.0, 16.018662], [2.751469, 2.7545, 8.009331], [2.748438, 2.7545, 16.018662], [5.507484, 0.0, 4.004666], [5.504453, 0.0, 12.013997], [5.501422, 0.0, 20.023328], [2.752984, 2.7545, 4.004666], [2.749953, 2.7545, 12.013997], [2.746922, 2.7545, 20.023328], [2.753689, 0.000154, 2.002389], [2.750658, 0.000154, 10.01172], [2.747627, 0.000154, 18.021051], [5.508295, 2.754654, 2.002276], [5.505264, 2.754654, 10.011607], [5.502233, 2.754654, 18.020938], [2.75228, 5.508846, 6.006942], [2.749249, 5.508846, 14.016273], [5.506673, 2.754346, 6.007055], [5.503642, 2.754346, 14.016386], [5.500611, 2.754346, 22.025717], [1.235543, 1.513764, 23.685407], [1.235543, 1.513764, 31.473408], [1.235543, 1.513764, 39.261409], [3.990043, 1.240736, 24.259915], [3.990043, 1.240736, 32.047916], [3.990043, 1.240736, 39.835917], [3.998378, 1.240736, 0.287254], [1.502287, 4.268264, 23.685407], [1.502287, 4.268264, 31.473408], [1.502287, 4.268264, 39.261409], [4.256787, 3.995236, 24.259915], [4.256787, 3.995236, 32.047916], [4.256787, 3.995236, 39.835917], [4.265122, 3.995236, 0.287254], [0.370736, 0.049131, 25.919661], [0.370736, 0.049131, 33.707662], [0.370736, 0.049131, 41.495663], [2.367094, 2.803631, 25.919661], [2.367094, 2.803631, 33.707662], [2.367094, 2.803631, 41.495663], [1.235543, 1.513764, 28.153915], [1.235543, 1.513764, 35.941916], [1.235543, 1.513764, 43.729917], [3.990043, 1.240736, 27.579408], [3.990043, 1.240736, 35.367409], [3.990043, 1.240736, 43.15541], [1.502287, 4.268264, 28.153915], [1.502287, 4.268264, 35.941916], [1.502287, 4.268264, 43.729917], [4.256787, 3.995236, 27.579408], [4.256787, 3.995236, 35.367409], [4.256787, 3.995236, 43.15541], [5.121594, 5.459869, 22.025661], [5.121594, 5.459869, 29.813662], [5.121594, 5.459869, 37.601663], [5.121594, 5.459869, 45.389664], [3.125236, 2.705369, 29.813662], [3.125236, 2.705369, 37.601663], [3.125236, 2.705369, 45.389664], [5.500665, 0.0, 23.972661], [5.500665, 0.0, 31.760662], [5.500665, 0.0, 39.548663], [2.746165, 2.7545, 23.972661], [2.746165, 2.7545, 31.760662], [2.746165, 2.7545, 39.548663], [2.7545, 2.7545, 0.0], [5.500665, 0.0, 27.866661], [5.500665, 0.0, 35.654662], [5.500665, 0.0, 43.442663], [2.746165, 2.7545, 27.866661], [2.746165, 2.7545, 35.654662], [2.746165, 2.7545, 43.442663], [2.776843, 5.391273, 25.919661], [2.776843, 5.391273, 33.707662], [2.776843, 5.391273, 41.495663], [5.469987, 2.636773, 25.919661], [5.469987, 2.636773, 33.707662], [5.469987, 2.636773, 41.495663], [2.715487, 0.117727, 22.025661], [2.715487, 0.117727, 29.813662], [2.715487, 0.117727, 37.601663], [2.715487, 0.117727, 45.389664], [0.022343, 2.872227, 29.813662], [0.022343, 2.872227, 37.601663], [0.022343, 2.872227, 45.389664]]}, "structure_after_relaxing_A": {"symbols": ["O", "O", "O", "O", "O", "O", "O", "O", "O", "O", "O", "O", "O", "O", "O", "O", "O", "O", "O", "O", "O", "O", "O", "O", "O", "O", "O", "O", "O", "O", "O", "O", "O", "Ta", "Ta", "Ta", "Sb", "Sb", "Sb", "Sb", "Sb", "Ta", "Ta", "Ta", "K", "K", "K", "K", "K", "K", "K", "K", "K", "K", "K", "O", "O", "O", "O", "O", "O", "O", "O", "O", "O", "O", "O", "O", "O", "O", "O", "O", "O", "O", "O", "O", "O", "O", "O", "O", "O", "O", "O", "O", "O", "O", "O", "O", "O", "O", "O", "O", "O", "O", "Ga", "Ga", "Ga", "Ga", "Ga", "Ga", "Ga", "Ga", "Ga", "Ga", "Ga", "Ga", "Ga", "La", "La", "La", "La", "La", "La", "La", "La", "La", "La", "La", "La", "La"], "cell": [[5.509, 0.0, 0.0], [0.0, 5.509, 0.0], [-0.008335, 0.0, 47.336664]], "positions": [[1.402425, 1.364438, -0.257626], [1.375489, 1.380598, 8.009419], [1.363886, 1.380065, 15.997666], [4.125295, 1.378494, 8.009245], [4.118857, 1.371314, 16.024129], [1.347047, 4.130157, -0.268277], [1.377642, 4.130506, 8.009417], [1.373094, 4.131689, 15.999413], [4.127449, 4.128402, 8.009243], [4.125846, 4.124397, 16.030786], [5.583399, 5.51614, 2.012862], [5.505225, 5.508639, 10.009624], [5.546336, 5.505547, 18.023412], [2.683474, 2.769754, 2.025524], [2.750697, 2.754139, 10.013704], [2.695957, 2.737468, 18.006298], [1.366336, 1.378748, 4.027208], [1.36928, 1.376006, 12.013911], [1.523413, 1.191927, 20.164843], [4.137632, 1.378625, 3.9726], [4.128474, 1.373902, 12.014084], [4.233042, 1.473815, 19.950799], [1.368027, 4.150592, 4.030967], [1.371433, 4.135098, 12.013909], [1.264154, 4.016729, 20.092539], [4.138168, 4.148608, 3.97575], [4.130627, 4.132994, 12.014083], [3.970243, 4.269686, 19.974338], [5.492605, 0.005417, 6.023061], [5.503681, 0.000361, 14.01837], [2.762891, 2.758579, 6.010175], [2.74921, 2.754861, 14.014289], [2.870762, 2.758309, 21.956504], [-0.036496, 0.023493, 0.094588], [5.505969, 0.0, 8.009331], [5.505726, -0.001712, 16.002393], [2.751469, 2.7545, 8.009331], [2.744027, 2.751256, 16.012618], [5.507857, 0.009456, 4.047511], [5.504453, 0.0, 12.013997], [5.493219, -0.014828, 20.011615], [2.742556, 2.764727, 3.960932], [2.749953, 2.7545, 12.013997], [2.761637, 2.741272, 20.027887], [2.757379, 0.018623, 1.993362], [2.750658, 0.000154, 10.01172], [2.744834, -0.000148, 17.989465], [5.494358, 2.773033, 1.995082], [5.505264, 2.754654, 10.011607], [5.496984, 2.757967, 17.994916], [2.752028, 5.514265, 6.008085], [2.749249, 5.508846, 14.016273], [5.504129, 2.759188, 6.008007], [5.503642, 2.754346, 14.016386], [5.519008, 2.720048, 22.149303], [1.471275, 1.276478, 23.855266], [1.235543, 1.513764, 31.473408], [1.237947, 1.510874, 39.267356], [4.112067, 1.31176, 24.180764], [3.990043, 1.240736, 32.047916], [3.992251, 1.239877, 39.829966], [4.177432, 1.442682, 0.002254], [1.458141, 4.167677, 23.86186], [1.502287, 4.268264, 31.473408], [1.501308, 4.263449, 39.264249], [4.119724, 4.133434, 24.202085], [4.256787, 3.995236, 32.047916], [4.25539, 3.993662, 39.828731], [4.088362, 4.19112, -0.01339], [0.312987, 0.037082, 25.95497], [0.370736, 0.049131, 33.707662], [0.355614, 0.042644, 41.473187], [2.424389, 2.761435, 25.953336], [2.367094, 2.803631, 33.707662], [2.388879, 2.805048, 41.488444], [1.213777, 1.543543, 28.14172], [1.235543, 1.513764, 35.941916], [1.176091, 1.556207, 43.664285], [3.96712, 1.209111, 27.625014], [3.990043, 1.240736, 35.367409], [3.946417, 1.18164, 43.1859], [1.54908, 4.304699, 28.136803], [1.502287, 4.268264, 35.941916], [1.549977, 4.31946, 43.675439], [4.313608, 3.945847, 27.598841], [4.256787, 3.995236, 35.367409], [4.310187, 3.9462, 43.196294], [5.298339, 5.480559, 21.964828], [5.13158, 5.451225, 29.821498], [5.121594, 5.459869, 37.601663], [5.237367, 5.506863, 45.362098], [3.121804, 2.708507, 29.823938], [3.125236, 2.705369, 37.601663], [3.035854, 2.71351, 45.34855], [5.542251, -0.034601, 24.007214], [5.500665, 0.0, 31.760662], [5.497391, -0.003866, 39.534393], [2.744222, 2.722307, 24.008235], [2.746165, 2.7545, 31.760662], [2.750596, 2.750858, 39.538853], [2.752064, 2.779332, 0.075158], [5.495054, 0.005184, 27.879106], [5.500665, 0.0, 35.654662], [5.518252, -0.012319, 43.401074], [2.765717, 2.759106, 27.879472], [2.746165, 2.7545, 35.654662], [2.72897, 2.743662, 43.433296], [2.749423, 5.434359, 25.941675], [2.776843, 5.391273, 33.707662], [2.773947, 5.376019, 41.479566], [5.495713, 2.669791, 25.883609], [5.469987, 2.636773, 33.707662], [5.476212, 2.62318, 41.480538], [2.770541, -0.035096, 22.287269], [2.718122, 0.129769, 29.817044], [2.715487, 0.117727, 37.601663], [2.746004, 0.071095, 45.363359], [0.025858, 2.881006, 29.80147], [0.022343, 2.872227, 37.601663], [-0.034135, 2.807994, 45.363023]]}}, "run_times": ["r²SCAN relaxation of a strained layer in the DFT code, 4 runs (20 atoms): 31 to 37 s each on 16 vCPUs (AMD EPYC).", "r²SCAN bands and permittivity of a strained layer in the DFT code, 2 runs (20 atoms): 237 to 244 s each on 16 vCPUs (AMD EPYC).", "r²SCAN, HSE06, dielectric-dependent hybrid and spin–orbit levels of a strained layer in the DFT code, 2 runs (20 atoms): 107 to 123 s each on 16 vCPUs (AMD EPYC).", "r²SCAN relaxation of the superlattice (120 atoms): 1,787 s on 16 vCPUs (Intel Xeon)."]}